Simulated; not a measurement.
{"material": "amorphous Ni₆₇Si₃₃", "nominal_atomic_percent": {"Ni": 67, "Si": 33}, "how_its_cells_were_made": "The learned potential PET-MAD-S 1.6 cooled 6 melts of about 100 atoms (starting temperature 1600 to 1800 K) at 18 to 19 K/ps, with its pressure corrected to DFT's, to 45% of their starting temperature, and then to 300 K in a few ps. VASP, in r²SCAN at one k-point, without spin, then relaxed each glass's atoms and volume at 0 K. So fast a quench leaves more disorder than a real glass has, and the composition may really crystallise or unmix.", "cells": 6, "density": {"method": "The volume that VASP's r²SCAN gave after the learned potential's quench.", "known_error": "Against 31 measured amorphous metals it was 3% high on average, and its root-mean-square error in a change was 9%.", "g_per_cm3": 7.33}, "resistivity": {"method": "Calculated by the Kubo–Greenwood formula, in r²SCAN without spin, by our plane-wave PAW DFT code, at 500 eV on a shifted 3×3×3 mesh. The formula's delta function is broadened to a half-width of 0.1 eV at 1/e of its height. The cells' conductivities are averaged over the axes and then over the cells. The structure is VASP's relaxed one, with no thermal motion, so the temperature enters only by the Fermi function. Spin–orbit coupling, localisation beyond the cell, and a real sample's impurities, voids and surfaces are left out.", "known_error": "It narrowly missed our bar on 93 measured amorphous metals with under 40% of Mn, Fe and Co. It was about 10% low on average, and the root-mean-square error of the logarithm was 26% (32% among films), against 53% for one constant. By a split made afterwards, the 71 that are based on transition metals give 21% against 28%, with 83% of clearly different pairs in the right order, where our bar is 85%. All ten that measure over 300 µΩ cm came out at 0.4 to 0.7 of that. Only one of the 93 held nitrogen, and none was a boride or phosphide of an early transition metal.", "numerical_tests": "In tests on other cells, a 4×4×4 mesh moved seven resistivities by −2 to +7%. In PBEsol, 200 atoms moved three glasses' by about 1%, and raised a better conductor's by 19%. Our own sum on VASP's matrix elements agreed within 3% in three cells, in r²SCAN and PBEsol.", "cautions": ["Some of these results are doubtful; see the notes after them."], "at_300_k_microohm_cm": 137.0, "its_standard_error_over_the_cells": 2.0, "by_cell_microohm_cm": {"1": 143.0, "2": 137.0, "3": 133.0, "4": 138.0, "5": 138.0, "6": 132.0}, "at_other_broadenings_microohm_cm": {"0.05 eV": 139.0, "0.2 eV": 138.0, "0.4 eV": 152.0}, "notes_on_the_results": {"cautions": ["In cells 1, 3, 4 and 5, the program found no broadening at which the conductivity is level at 300 K.", "Among the checked alloys that were calculated at 100 to 200 µΩ cm, one constant did as well as this method (22%), so a small difference from another such alloy may not be real."]}}, "thermal_conductivity": {"method": "The electrons' part is from the same Kubo–Greenwood sums, in r²SCAN without spin, by our plane-wave PAW DFT code. The vibrations' part is by the harmonic theory of Allen and Feldman, in r²SCAN without spin, by our plane-wave PAW DFT code. That relaxed the atoms of cells 1 and 2 again, and found the force constants by perturbation theory, at 500 eV and Γ with the levels smeared by 0.2 eV. They were interpolated to 4×4×4 wavevectors, and the theory's delta function was given a standard deviation of 0.71 to 0.72 meV. The structure is frozen at every temperature. Anharmonicity and the long free paths of sound waves are left out.", "known_error": "It failed our check on 17 totals from laboratories, with a root-mean-square error of the logarithm of 44%, against 42% for a guess from one resistivity for all. Without one paper's three Fe–Sn films, whose values are indirect, those are 27 and 39%. By a split made afterwards, the seven non-magnetic ones, all bulk glasses of Zr or Pd, give 9 and 15%, but are too few to judge by. The electrons' part has the resistivity's error. In five non-magnetic glasses the vibrations' part was 0.4 to 0.8 of what the measured total leaves after the Wiedemann–Franz law. Only room temperature was compared.", "total_at_300_k_w_per_m_k": 6.19, "electrons_part_at_300_k_w_per_m_k": 5.38, "their_lorenz_number_v2_per_k2": 2.45e-08, "vibrations_part_at_300_k_w_per_m_k": 0.81, "total_by_temperature_w_per_m_k": {"100 K": 2.36, "150 K": 3.38, "200 K": 4.34, "250 K": 5.27, "300 K": 6.19, "400 K": 8.0, "500 K": 9.79, "600 K": 11.6}}, "thermopower": {"method": "The same Kubo–Greenwood sums, in r²SCAN without spin, by our plane-wave PAW DFT code.", "known_error": "It isn't converged in the mesh or the broadening, and halving or doubling that flipped its sign in about a third of 270 alloys. In three papers' nine glasses, eight of them based on Ca or Ga, its sign was right, and its root-mean-square error was 4 µV/K, against 6 for guessing zero. It didn't follow their changes with composition.", "at_300_k_microvolt_per_k": -0.6, "its_standard_error_over_the_cells": 3.0, "at_other_broadenings_microvolt_per_k": {"0.05 eV": -3.3, "0.2 eV": 1.3}}, "density_of_states": {"method": "Our sums over the same levels, in r²SCAN without spin, by our plane-wave PAW DFT code, each broadened by exp(−x²/s²) with s = 0.15 eV, and counting both spins.", "known_error": "It wasn't checked against measurements. A measured Sommerfeld coefficient is larger than the bare one, by the electrons' coupling to vibrations and spins.", "at_the_fermi_level_per_ev_and_atom": 0.48, "bare_sommerfeld_coefficient_mj_per_k2_and_mole_of_atoms": 1.1, "by_depth_below_the_fermi_level_per_ev_and_atom": {"0.5 eV": 0.86, "1 eV": 1.74, "1.5 eV": 2.07, "2 eV": 1.72, "2.5 eV": 1.54, "3 eV": 1.68, "3.5 eV": 1.33, "4 eV": 0.86, "4.5 eV": 0.73, "5 eV": 0.52, "5.5 eV": 0.39, "6 eV": 0.33, "6.5 eV": 0.3, "7 eV": 0.26, "7.5 eV": 0.09, "8 eV": 0.02}}, "thermodynamics": {"method": "Our harmonic sums over the modes of cells 1 and 2, in r²SCAN without spin, by our plane-wave PAW DFT code, at constant volume and with no part for electrons or spins.", "known_error": "They weren't checked against measurements. They leave out anharmonicity, expansion, the glass transition and the configurational entropy.", "heat_capacity_j_per_g_k": {"100 K": 0.243, "150 K": 0.342, "200 K": 0.4, "250 K": 0.434, "300 K": 0.456, "400 K": 0.479, "500 K": 0.491, "600 K": 0.497}, "vibrational_entropy_at_300_k_j_per_k_and_mole_of_atoms": 27.0, "zero_point_energy_mev_per_atom": 43.4}, "run_times": ["r²SCAN ground state and Kubo–Greenwood sums in our DFT code, 6 runs (100 atoms): 148 to 171 s each on 16 vCPUs (AMD EPYC).", "r²SCAN relaxation, perturbation theory and Allen–Feldman sums in our DFT code, 2 runs (100 atoms): 571 to 599 s each on 16 vCPUs (AMD EPYC)."]}